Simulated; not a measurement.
{"formula": "Ag2Zn2Mo3O12", "space_group": "P1", "property": "electric field gradients and quadrupole couplings", "method": {"name": "r²SCAN", "program": "dft", "known_error": "In our tests on 74 crystals, 83 quadrupole couplings of various elements lay typically 10% from the measured ones, and within 25% four times in five, though small ones can be far off."}, "notes": ["The gradients are for atoms at rest. Vzz is the tensor's principal value of largest size. A coupling is the size of eQVzz/h, for the isotope's tabulated quadrupole moment Q (Stone, IAEA, INDC(NDS)-0833, 2021). A site's number counts its element's sites in the structure's order.", "The remaining notes are on the crystal's structure and ground state.", "r²SCAN puts Cu's and Ag's filled d levels too high, so such a compound's gap is typically 0.8 to 1.5 eV too narrow, and can close."], "caution": "Some of these results are doubtful; see the notes after them.", "values": {"sites": {"Ag1": {"Vzz_1e21_V_per_m2": 12.8, "asymmetry": 0.37}, "Ag2": {"Vzz_1e21_V_per_m2": -12.9, "asymmetry": 0.5}, "Ag3": {"Vzz_1e21_V_per_m2": 12.7, "asymmetry": 0.2}, "Ag4": {"Vzz_1e21_V_per_m2": 8.09, "asymmetry": 0.41}, "Zn1": {"Vzz_1e21_V_per_m2": -2.11, "asymmetry": 0.08, "Vzz_axis": "towards a neighbouring O", "isotope": "67Zn", "quadrupole_coupling_size_MHz": 6.22, "highest_NQR_line_MHz": 1.86}, "Zn2": {"Vzz_1e21_V_per_m2": -2.38, "asymmetry": 0.26, "Vzz_axis": "towards a neighbouring O", "isotope": "67Zn", "quadrupole_coupling_size_MHz": 7.03, "highest_NQR_line_MHz": 2.08}, "Zn3": {"Vzz_1e21_V_per_m2": -1.37, "asymmetry": 0.52, "Vzz_axis": "towards a neighbouring O", "isotope": "67Zn", "quadrupole_coupling_size_MHz": 4.03, "highest_NQR_line_MHz": 1.15}, "Zn4": {"Vzz_1e21_V_per_m2": 1.25, "asymmetry": 0.89, "Vzz_axis": "at 88° to its shortest bond (to O)", "isotope": "67Zn", "quadrupole_coupling_size_MHz": 3.69, "highest_NQR_line_MHz": 0.993}, "Mo1": {"Vzz_1e21_V_per_m2": 4.09, "asymmetry": 0.59, "isotope": "95Mo", "quadrupole_coupling_size_MHz": 2.18, "highest_NQR_line_MHz": 0.616}, "Mo2": {"Vzz_1e21_V_per_m2": 2.7, "asymmetry": 0.95, "isotope": "95Mo", "quadrupole_coupling_size_MHz": 1.44, "highest_NQR_line_MHz": 0.383}, "Mo3": {"Vzz_1e21_V_per_m2": -5.15, "asymmetry": 0.68, "isotope": "95Mo", "quadrupole_coupling_size_MHz": 2.74, "highest_NQR_line_MHz": 0.763}, "Mo4": {"Vzz_1e21_V_per_m2": -5.81, "asymmetry": 0.98, "isotope": "95Mo", "quadrupole_coupling_size_MHz": 3.09, "highest_NQR_line_MHz": 0.821}, "Mo5": {"Vzz_1e21_V_per_m2": 5.56, "asymmetry": 0.78, "isotope": "95Mo", "quadrupole_coupling_size_MHz": 2.96, "highest_NQR_line_MHz": 0.811}, "Mo6": {"Vzz_1e21_V_per_m2": -5.46, "asymmetry": 0.19, "isotope": "95Mo", "quadrupole_coupling_size_MHz": 2.91, "highest_NQR_line_MHz": 0.866}, "O1": {"Vzz_1e21_V_per_m2": 3.32, "asymmetry": 0.93, "isotope": "17O", "quadrupole_coupling_size_MHz": 2.05, "highest_NQR_line_MHz": 0.549}, "O2": {"Vzz_1e21_V_per_m2": -4.07, "asymmetry": 0.34, "isotope": "17O", "quadrupole_coupling_size_MHz": 2.52, "highest_NQR_line_MHz": 0.74}, "O3": {"Vzz_1e21_V_per_m2": 3.85, "asymmetry": 0.17, "isotope": "17O", "quadrupole_coupling_size_MHz": 2.38, "highest_NQR_line_MHz": 0.711}, "O4": {"Vzz_1e21_V_per_m2": -2.48, "asymmetry": 0.91, "isotope": "17O", "quadrupole_coupling_size_MHz": 1.54, "highest_NQR_line_MHz": 0.413}, "O5": {"Vzz_1e21_V_per_m2": 2.33, "asymmetry": 0.98, "isotope": "17O", "quadrupole_coupling_size_MHz": 1.44, "highest_NQR_line_MHz": 0.383}, "O6": {"Vzz_1e21_V_per_m2": 4.09, "asymmetry": 0.27, "isotope": "17O", "quadrupole_coupling_size_MHz": 2.53, "highest_NQR_line_MHz": 0.749}, "O7": {"Vzz_1e21_V_per_m2": -3.75, "asymmetry": 0.38, "isotope": "17O", "quadrupole_coupling_size_MHz": 2.32, "highest_NQR_line_MHz": 0.678}, "O8": {"Vzz_1e21_V_per_m2": 3.27, "asymmetry": 0.86, "isotope": "17O", "quadrupole_coupling_size_MHz": 2.03, "highest_NQR_line_MHz": 0.548}, "O9": {"Vzz_1e21_V_per_m2": -2.84, "asymmetry": 0.95, "isotope": "17O", "quadrupole_coupling_size_MHz": 1.75, "highest_NQR_line_MHz": 0.468}, "O10": {"Vzz_1e21_V_per_m2": 3.63, "asymmetry": 0.06, "isotope": "17O", "quadrupole_coupling_size_MHz": 2.24, "highest_NQR_line_MHz": 0.673}, "O11": {"Vzz_1e21_V_per_m2": -2.49, "asymmetry": 0.73, "isotope": "17O", "quadrupole_coupling_size_MHz": 1.54, "highest_NQR_line_MHz": 0.426}, "O12": {"Vzz_1e21_V_per_m2": -3.07, "asymmetry": 0.85, "isotope": "17O", "quadrupole_coupling_size_MHz": 1.9, "highest_NQR_line_MHz": 0.515}, "O13": {"Vzz_1e21_V_per_m2": 3.19, "asymmetry": 0.34, "isotope": "17O", "quadrupole_coupling_size_MHz": 1.97, "highest_NQR_line_MHz": 0.579}, "O14": {"Vzz_1e21_V_per_m2": 3.28, "asymmetry": 0.43, "isotope": "17O", "quadrupole_coupling_size_MHz": 2.03, "highest_NQR_line_MHz": 0.588}, "O15": {"Vzz_1e21_V_per_m2": -3.55, "asymmetry": 0.72, "isotope": "17O", "quadrupole_coupling_size_MHz": 2.2, "highest_NQR_line_MHz": 0.61}, "O16": {"Vzz_1e21_V_per_m2": 2.82, "asymmetry": 0.89, "isotope": "17O", "quadrupole_coupling_size_MHz": 1.74, "highest_NQR_line_MHz": 0.469}, "O17": {"Vzz_1e21_V_per_m2": 3.01, "asymmetry": 0.85, "isotope": "17O", "quadrupole_coupling_size_MHz": 1.87, "highest_NQR_line_MHz": 0.505}, "O18": {"Vzz_1e21_V_per_m2": -3.48, "asymmetry": 0.8, "isotope": "17O", "quadrupole_coupling_size_MHz": 2.15, "highest_NQR_line_MHz": 0.589}, "O19": {"Vzz_1e21_V_per_m2": 3.42, "asymmetry": 0.47, "isotope": "17O", "quadrupole_coupling_size_MHz": 2.12, "highest_NQR_line_MHz": 0.61}, "O20": {"Vzz_1e21_V_per_m2": 3.44, "asymmetry": 0.09, "isotope": "17O", "quadrupole_coupling_size_MHz": 2.13, "highest_NQR_line_MHz": 0.638}, "O21": {"Vzz_1e21_V_per_m2": -2.79, "asymmetry": 0.84, "isotope": "17O", "quadrupole_coupling_size_MHz": 1.73, "highest_NQR_line_MHz": 0.469}, "O22": {"Vzz_1e21_V_per_m2": -2.29, "asymmetry": 0.79, "isotope": "17O", "quadrupole_coupling_size_MHz": 1.42, "highest_NQR_line_MHz": 0.388}, "O23": {"Vzz_1e21_V_per_m2": 3.75, "asymmetry": 0.12, "isotope": "17O", "quadrupole_coupling_size_MHz": 2.32, "highest_NQR_line_MHz": 0.694}, "O24": {"Vzz_1e21_V_per_m2": 2.07, "asymmetry": 0.73, "isotope": "17O", "quadrupole_coupling_size_MHz": 1.28, "highest_NQR_line_MHz": 0.354}}}, "structure": {"cell": {"a": 6.99, "b": 8.678, "c": 10.314, "alpha": 107.79, "beta": 104.95, "gamma": 103.58}, "sites": [["Ag", "1a", 0, 0, 0], ["Ag", "1a", 0.1476, 0.163, 0.6979], ["Ag", "1a", 0.3227, 0.2962, 0.289], ["Ag", "1a", 0.6434, 0.1427, 0.6338], ["Zn", "1a", 0.0291, 0.6076, 0.7453], ["Zn", "1a", 0.2881, 0.6809, 0.536], ["Zn", "1a", 0.6301, 0.4455, 0.1223], ["Zn", "1a", 0.6929, 0.8431, 0.1623], ["Mo", "1a", 0.0764, 0.3955, 0.0045], ["Mo", "1a", 0.2514, 0.8955, 0.2786], ["Mo", "1a", 0.4442, -0.0218, 0.8783], ["Mo", "1a", 0.5367, 0.5528, 0.8082], ["Mo", "1a", 0.7763, 0.7321, 0.4739], ["Mo", "1a", 0.8729, 0.3083, 0.4051], ["O", "1a", -0.0164, 0.665, 0.5592], ["O", "1a", -0.0009, 0.8724, 0.1591], ["O", "1a", 0.1069, 0.515, 0.8965], ["O", "1a", 0.127, 0.4165, 0.4131], ["O", "1a", 0.1885, 0.8713, 0.8693], ["O", "1a", 0.2186, 0.7784, 0.3883], ["O", "1a", 0.3269, 0.4244, 0.1276], ["O", "1a", 0.3356, 0.627, 0.7254], ["O", "1a", 0.3885, 0.114, 0.3967], ["O", "1a", 0.4054, 0.8271, 0.178], ["O", "1a", 0.4456, 0.9372, 0.6979], ["O", "1a", 0.4513, 0.3281, 0.7167], ["O", "1a", 0.4937, 0.1993, 0.9638], ["O", "1a", 0.5398, 0.6332, 0.4909], ["O", "1a", 0.5832, 0.5917, -0.0045], ["O", "1a", 0.636, 0.9177, -0.0158], ["O", "1a", 0.6849, 0.3737, 0.3007], ["O", "1a", 0.74, 0.6976, 0.2882], ["O", "1a", 0.7714, 0.6426, 0.7857], ["O", "1a", 0.8188, 0.0881, 0.3168], ["O", "1a", 0.8446, 0.954, 0.5672], ["O", "1a", 0.8771, 0.3502, 0.5874], ["O", "1a", 0.9102, 0.4497, 0.0992], ["O", "1a", 0.9599, 0.1757, 0.8805]], "relaxed_in": "r²SCAN", "starting_structure": "a calculated one from the Materials Project"}, "ground_state": {"method": "r²SCAN", "program": "dft", "energy_above_hull_meV_per_atom": 3, "magnetic_order": "none"}, "notes_on_the_results": {"notes": ["Where the asymmetry is near 1, Vzz's sign and axis say little.", "The remaining notes are on the crystal's structure and ground state.", "The crystal's relaxation moved far from the starting structure."]}, "run_times": {"this_property": ["r²SCAN single point with electric field gradients (38 atoms, 80 k-points): 49 s on 16 vCPUs (AMD EPYC)."]}}